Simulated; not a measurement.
{"formula": "InVF6", "space_group": "P-31c", "property": "magnetic ordering temperature, exchange couplings and magnons", "method": {"name": "r²SCAN+U (U = 1 eV on V) fit to collinear orders' energies, with a classical Monte Carlo", "program": "The DFT code and UppASD 6.0.2", "known_error": "On oxides and fluorides with a U it was mostly too low, and came within a quarter of the measured ordering temperature for 7 of 9 in our first test but only 1 of 11 in a second, where it gave 0.1 to 2 times the measured one, and it was far too high for a ferromagnetic iodide."}, "notes": ["These values belong to the calculated collinear order, which may well not be the real one, and another order would have others.", "The couplings are from the energies of collinear orders, with the relaxed crystal held. 10 runs were made, in cells of up to 32 atoms. The k-meshes have 24 to 48 points.", "The model leaves out anisotropy, which can hold a collinear order against a small gain.", "The Curie–Weiss temperature is much rougher than an ordering temperature, and can have the wrong sign where couplings compete.", "A coupling's neighbours are the number of such pairs that an atom of its first site has, on average.", "With the same couplings, quantum spins S would have mean-field and Curie–Weiss temperatures (S + 1)/S times as large as these classical ones.", "With a U the couplings and magnons may still be too strong. Classical spins order too low, which can hide that in the temperature.", "The remaining notes are on the crystal's structure and ground state.", "In our tests on five chlorides and bromides, the gap in r²SCAN with a U was up to 1.5 eV too narrow. We have tested no fluoride, whose gap may be several eV too narrow.", "r²SCAN+U can choose the wrong magnetic order, or give one to a crystal that really has none."], "caution": "Some of these results are doubtful; see the notes after them.", "structure": {"cell": {"a": 5.061, "c": 9.472}, "sites": [["In", "2c", "1/3", "2/3", 0.25], ["V", "2b", 0, 0, 0], ["F", "12i", 0.0181, 0.3201, 0.1202]], "relaxed_in": "r²SCAN+U (U = 1 eV on V)", "starting_structure": "a calculated one from the Alexandria database"}, "values": {"curie_temperature_K": null, "mean_field_temperature_K": null, "curie_weiss_temperature_K": -0.42, "model_keeps_the_order": false, "magnon_bandwidth_meV": null, "mean_spins_with_what_they_induce_μB": {"V": 2.0}, "chief_couplings": [{"pair": "V–V", "distance_Å": 4.74, "neighbours": 2, "J_meV": 0.1}, {"pair": "V–V", "distance_Å": 5.06, "neighbours": 6, "J_meV": -0.04}, {"pair": "V–V", "distance_Å": 6.93, "neighbours": 6, "J_meV": -0.01}]}, "ground_state": {"method": "r²SCAN+U", "program": "dft", "energy_above_hull_meV_per_atom": 7, "magnetic_order": "ferromagnetic", "kind_of_order_is_decided_in_this_method": false}, "notes_on_the_results": {"notes": ["They are fitted to E = −Σ J e·e over pairs of unit vectors, so a positive J favours parallel spins. There are 3 couplings, out to 6.9 Å, which take in those of longer bonds. The fit has no separate term for one bond within that reach, at 6.93 Å, so its coupling is either missing or taken in by others. The fit misses the energies by 0.00 meV per spin, where those energies span 0.33 meV per spin. One of the orders lies 0.20 meV per spin below the calculated order.", "All of one atom's couplings add up to: V −0.11 meV.", "Cooled in UppASD, the model ends in a spiral with a period of about 7.6 Å, 0.23 meV per spin below this order. In that state the V–V pairs at 5.06 Å that are parallel in this order have a mean cosine of −0.50, and the V–V pairs at 6.93 Å that are parallel in this order have a mean cosine of −0.69.", "In a classical Monte Carlo (UppASD) the cooled state orders at 0.79 K, against 1.3 K in mean field. Since that state isn't the collinear order that was calculated, neither of its temperatures is given as a value.", "The remaining notes are on the crystal's structure and ground state.", "The magnetic order is undecided, since the lowest states are too close to rank with confidence."]}, "run_times": {"this_property": ["r²SCAN+U single point, 2 runs (16 atoms, 48 k-points, spin-polarised): 10 to 11 s each on 4 vCPUs (AMD EPYC).", "r²SCAN+U single point, 8 runs (32 atoms, spin-polarised): from 8 s (48 k-points) to 15 s (24 k-points) on 16 vCPUs (AMD EPYC), summing to 93 s.", "UppASD, classical Heisenberg Monte Carlo temperature scan with the model's ground state (2 spins and 14 couplings per cell, supercells of some thousands of spins): 51 s on 16 vCPUs (AMD EPYC).", "Together these used 40 vCPU-minutes."]}}